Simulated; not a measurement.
{"material": "amorphous SiO₂/largely crystalline HfO₂ with an oxide layer of 75% Mo and 25% Dy", "family": "dipole layers between amorphous silica and largely crystalline hafnia", "design": {"dopant": "Mo", "codopant": "Dy", "share": 25}, "added_cations_1e14_per_cm2": {"Dy": 1.81, "Mo": 5.44}, "method": "Learned potentials made this structure. NEP89 quenched the two films, and PET-MAD relaxed them, and then, with every mass set to 25 u, melted the middle of the stack at 5000 K, held it at 3200 K for 4.5 ps, cooled it to 1400 K in 9 ps and then to 100 K, and relaxed it. r²SCAN in our DFT code at 500 eV (PAW, Γ point, dipole correction) then relaxed it for up to 12 steps, towards 0.12 eV/Å. Atoms tagged 0 stayed where the potentials put them, and those tagged 2 moved as one body. The undoped stacks' and crystalline oxides' values were calculated beforehand in our DFT code, with the same PAW files. A threshold shift is the vacuum step of a blank, which is the same stack with a layer of HfO₂, less this stack's. The learned potential is poor for open 4f shells, so it melted Y in place of Dy, and only the DFT relaxation tells the two apart. There Dy is trivalent, with its 4f electrons held in the core, so their levels are left out of the gap.", "check_against_measurements": "This method missed its check: for six elements, differences between mean shifts were 0.32 V off, where 0.25 was allowed and predicting no change gives 0.44. That supports a large change's direction, and not its size. The other quantities are unchecked. Measured with Dy alone, in other stacks: about −0.25 V from a 1 nm cap, of which an unknown share reached the interface (Van Elshocht et al., Journal of Vacuum Science and Technology B 27, 209, 2009). No measured shift was compared for Mo.", "limits": "There is no silicon channel, gate metal or fixed charge, and the layer was put at the interface by hand. The potentials have no explicit long-range electrostatics. PET-MAD's energies favour large dipoles more than r²SCAN's do, so it probably exaggerates differences between layers. The slab's free faces can set its gap. The melt's height is fixed by an assumed volume for each oxide, which the added thickness mostly repeats.", "note": "This is one small glass. Its step scatters from glass to glass by 0.6 to 1.2 V, depending on the layer, so only the mean of many is a prediction. A state's shares are as our DFT code divides it among the atoms, and another division would give other shares.", "caution": "Some of these results are doubtful; see the notes after them.", "zero_of_the_shifts": "The blank only adds HfO₂ to HfO₂, which should shift nothing, yet its vacuum step lies 0.26 ± 0.05 V from that of the stack with no layer, for an unknown cause. So the zero of these shifts is unsure by about that much, and those from the blank were mostly more negative than the measured ones. This layer's mean shift is negative from the blank and positive from the stack with no layer, so the calculation doesn't show which way it moves a threshold.", "threshold_shift_of_all_cells_V": {"mean": -0.153, "standard_error": 0.077, "cells": 123, "mean_from_the_stack_with_no_layer": 0.105}, "r2SCAN": {"vacuum_step_hafnia_less_silica_eV": -1.051, "slab_gap_eV": 2.41, "highest_filled_state_shares": {"O": 0.95, "Si": 0.0, "Hf": 0.05, "Mo": 0.0, "Dy": 0.0}, "lowest_empty_state_shares": {"O": 0.39, "Si": 0.01, "Hf": 0.02, "Mo": 0.58, "Dy": 0.01}, "threshold_shift_V": -0.372, "largest_force_left_eV_per_angstrom": 0.051, "dopants": {"Dy": {"effective_coordination_number": 5.59, "oxygen_bond_angstrom": 2.268, "share_of_its_oxygens_on_Si": 0.0, "share_of_its_oxygens_on_Hf": 0.83}, "Mo": {"effective_coordination_number": 4.17, "oxygen_bond_angstrom": 1.797, "share_of_its_oxygens_on_Si": 0.15, "share_of_its_oxygens_on_Hf": 0.67}}, "Si_O_Si_bridges": 45, "oxygens_on_one_Si": 6, "O_O_bonds": 0}, "structure_from_the_learned_potentials": {"cell_angstrom": [10.5, 10.5, 31.0], "elements": "O O Si O O O O O O Si Si O Si Si Si O O O Si O O O Si O O O Si Si O O Si O O O Si O Si O O Si O O O O O Si O Si O Si Si O O Si Si Si O O O O O Si O O O O Si Si O O O O Hf Hf O Hf O O Hf O Hf O O Hf Hf O Hf O Hf O O O O O O Hf O O O O O Hf O Hf O O Hf Hf O O Hf O O O O O O O O O Hf O O O O Hf O O Hf Hf Hf O O Hf O Hf Hf O O O O O Hf O O O Mo Dy O Mo O O O O O O O Mo O Mo Mo Dy O Mo O O O O O O O O O", "tags": "10000100011111010100010000011110100100011101110110011100100100010010101011121212111122212122221111112211112121212221212212112212111122222222112211111111111111111111111111111", "positions_angstrom": [[5.338, 4.582, 10.462], [2.27, 1.735, 8.665], [4.449, 5.534, 6.467], [8.019, 7.15, 5.474], [8.524, 3.012, 6.699], [9.676, 5.613, 10.391], [5.318, 6.712, 5.726], [0.569, 9.319, 8.914], [6.514, 10.289, 7.965], [2.788, 0.738, 9.849], [2.392, 7.514, 12.21], [5.69, 8.662, 9.857], [8.47, 3.82, 12.833], [1.809, 0.03, 12.578], [6.81, 8.898, 8.782], [7.948, 0.116, 12.66], [5.598, 1.404, 6.102], [8.321, 9.054, 9.41], [6.651, 0.181, 6.366], [6.735, 7.722, 7.672], [9.37, 0.597, 8.118], [3.282, 0.561, 13.062], [8.494, 4.187, 7.811], [1.124, 5.967, 8.59], [9.398, 8.479, 7.165], [2.342, 7.92, 7.443], [1.857, 1.486, 7.077], [9.946, 3.977, 10.353], [4.16, 1.098, 10.64], [2.825, 6.609, 13.468], [7.06, 1.239, 13.487], [7.057, 4.287, 8.512], [4.848, 5.013, 13.084], [2.818, 5.676, 6.373], [5.484, 4.293, 8.856], [0.683, 0.54, 13.633], [4.62, 2.615, 6.599], [8.17, 0.663, 5.93], [8.886, 5.684, 7.395], [5.168, 8.223, 11.288], [1.754, 8.912, 12.694], [5.999, 6.919, 11.734], [1.88, 10.378, 6.845], [3.628, 7.811, 11.223], [9.258, 3.179, 11.557], [0.802, 5.775, 10.154], [4.791, 5.529, 8.062], [3.746, 5.468, 14.19], [5.266, 9.579, 12.194], [1.972, 9.331, 8.078], [1.638, 6.504, 7.123], [5.731, 1.602, 12.644], [7.919, 2.568, 13.673], [5.846, 5.299, 11.852], [9.27, 1.555, 6.795], [6.573, 7.714, 6.052], [1.361, 6.792, 11.225], [0.367, 1.914, 6.518], [4.869, 4.063, 5.867], [6.691, 0.621, 14.924], [4.868, 2.918, 8.201], [9.285, 6.987, 6.513], [3.149, 9.836, 9.07], [7.298, 4.744, 12.261], [9.59, 3.572, 8.84], [6.321, 9.27, 5.58], [4.607, 0.583, 12.116], [9.541, 9.507, 8.421], [1.656, 0.539, 11.033], [3.066, 2.214, 6.28], [1.078, 4.169, 10.5], [0.346, 6.641, 6.122], [7.91, 4.215, 18.353], [8.48, 9.843, 21.322], [9.381, 2.958, 18.642], [3.117, 0.77, 23.988], [7.604, 3.019, 16.378], [8.366, 9.862, 23.51], [4.719, 9.661, 21.372], [6.615, 7.457, 25.523], [8.403, 4.921, 21.382], [9.908, 3.451, 21.36], [10.155, 5.96, 21.879], [2.722, 2.896, 16.122], [10.116, 6.018, 24.0], [3.112, 4.644, 25.473], [8.37, 3.353, 25.096], [10.216, 8.581, 21.36], [4.868, 8.605, 25.094], [0.622, 6.321, 15.433], [1.368, 7.134, 23.707], [4.865, 1.889, 23.703], [4.867, 7.136, 23.705], [3.114, 9.894, 25.456], [7.223, 8.325, 17.093], [10.221, 1.904, 20.082], [1.307, 5.926, 19.853], [8.151, 8.454, 19.917], [6.582, 0.031, 21.734], [3.959, 10.475, 19.542], [10.115, 7.456, 25.522], [3.117, 6.017, 24.0], [4.358, 2.559, 20.611], [1.193, 4.649, 21.382], [10.139, 0.623, 21.843], [1.345, 8.98, 16.001], [6.616, 6.02, 23.997], [6.123, 9.375, 15.912], [10.12, 2.204, 25.516], [3.017, 2.015, 18.144], [8.367, 8.608, 25.094], [3.046, 0.585, 21.805], [8.372, 4.612, 23.517], [1.371, 1.888, 23.698], [1.362, 9.86, 23.509], [5.996, 2.802, 18.335], [6.619, 9.9, 25.466], [10.053, 8.284, 18.104], [4.872, 9.861, 23.51], [10.121, 4.646, 25.474], [1.419, 9.687, 21.35], [3.116, 2.2, 25.523], [2.989, 8.475, 21.827], [4.981, 8.032, 20.387], [4.862, 4.61, 23.517], [4.866, 3.353, 25.098], [8.985, 5.266, 16.797], [6.617, 4.647, 25.468], [3.197, 7.086, 20.254], [8.462, 9.413, 18.166], [10.21, 7.281, 19.771], [6.712, 5.859, 21.943], [8.365, 7.137, 23.705], [10.118, 0.769, 23.99], [6.616, 2.206, 25.519], [1.367, 8.604, 25.094], [6.616, 0.771, 23.991], [3.119, 7.454, 25.526], [10.116, 9.898, 25.465], [8.368, 1.888, 23.703], [1.745, 8.44, 19.642], [7.148, 3.873, 20.257], [1.369, 3.353, 25.096], [1.367, 4.609, 23.515], [3.595, 7.361, 18.01], [4.704, 2.257, 15.952], [10.186, 4.936, 15.556], [2.741, 9.453, 17.79], [6.159, 5.439, 17.586], [0.477, 10.356, 15.447], [0.728, 3.596, 16.121], [4.38, 6.095, 15.583], [2.941, 4.124, 14.592], [3.076, 5.611, 21.797], [9.672, 9.07, 14.438], [3.304, 4.44, 17.294], [9.647, 0.142, 16.559], [4.434, 5.797, 17.519], [8.859, 5.702, 19.519], [6.266, 1.997, 16.84], [3.086, 1.639, 19.864], [5.158, 4.545, 21.2], [1.319, 0.542, 19.7], [8.314, 8.913, 13.324], [4.29, 9.478, 16.368], [4.322, 5.471, 19.431], [1.738, 1.051, 16.025], [1.703, 2.889, 20.441], [8.813, 0.441, 19.633], [6.868, 8.347, 14.219], [6.756, 0.308, 17.407], [8.741, 7.852, 12.102], [9.447, 4.642, 13.843]]}, "structure_after_r2SCAN": {"cell_angstrom": [10.5, 10.5, 31.0], "elements": "O O Si O O O O O O Si Si O Si Si Si O O O Si O O O Si O O O Si Si O O Si O O O Si O Si O O Si O O O O O Si O Si O Si Si O O Si Si Si O O O O O Si O O O O Si Si O O O O Hf Hf O Hf O O Hf O Hf O O Hf Hf O Hf O Hf O O O O O O Hf O O O O O Hf O Hf O O Hf Hf O O Hf O O O O O O O O O Hf O O O O Hf O O Hf Hf Hf O O Hf O Hf Hf O O O O O Hf O O O Mo Dy O Mo O O O O O O O Mo O Mo Mo Dy O Mo O O O O O O O O O", "tags": "10000100011111010100010000011110100100011101110110011100100100010010101011121212111122212122221111112211112121212221212212112212111122222222112211111111111111111111111111111", "positions_angstrom": [[5.343, 4.563, 10.457], [2.27, 1.735, 8.665], [4.449, 5.534, 6.467], [8.019, 7.15, 5.474], [8.524, 3.012, 6.699], [9.646, 5.629, 10.35], [5.318, 6.712, 5.726], [0.569, 9.319, 8.914], [6.514, 10.289, 7.965], [2.797, 0.739, 9.846], [2.394, 7.496, 12.17], [5.692, 8.66, 9.856], [8.492, 3.769, 12.81], [1.872, 0.053, 12.588], [6.81, 8.898, 8.782], [7.988, 0.012, 12.555], [5.598, 1.404, 6.102], [8.321, 9.054, 9.408], [6.651, 0.181, 6.366], [6.735, 7.722, 7.672], [9.37, 0.597, 8.118], [3.325, 0.644, 13.057], [8.494, 4.187, 7.811], [1.124, 5.967, 8.59], [9.398, 8.479, 7.165], [2.342, 7.92, 7.443], [1.857, 1.486, 7.077], [9.96, 4.004, 10.338], [4.18, 1.093, 10.613], [2.754, 6.519, 13.392], [7.135, 1.15, 13.397], [7.057, 4.287, 8.512], [4.833, 4.993, 13.046], [2.818, 5.676, 6.373], [5.484, 4.293, 8.856], [0.742, 0.534, 13.649], [4.62, 2.615, 6.599], [8.17, 0.663, 5.93], [8.886, 5.684, 7.395], [5.157, 8.169, 11.266], [1.901, 8.936, 12.7], [6.034, 6.891, 11.711], [1.88, 10.378, 6.845], [3.643, 7.673, 11.168], [9.28, 3.176, 11.518], [0.768, 5.833, 10.151], [4.791, 5.529, 8.062], [3.702, 5.412, 14.133], [5.176, 9.525, 12.18], [1.972, 9.331, 8.078], [1.638, 6.504, 7.123], [5.816, 1.542, 12.553], [8.004, 2.468, 13.608], [5.859, 5.272, 11.846], [9.27, 1.555, 6.795], [6.573, 7.714, 6.052], [1.27, 6.918, 11.184], [0.367, 1.914, 6.518], [4.869, 4.063, 5.867], [6.747, 0.54, 14.829], [4.868, 2.918, 8.201], [9.285, 6.987, 6.513], [3.149, 9.836, 9.07], [7.292, 4.682, 12.281], [9.59, 3.572, 8.84], [6.321, 9.27, 5.58], [4.628, 0.572, 12.085], [9.541, 9.507, 8.421], [1.679, 0.544, 11.041], [3.066, 2.214, 6.28], [1.08, 4.242, 10.525], [0.346, 6.641, 6.122], [7.932, 4.201, 18.255], [8.519, 9.84, 21.227], [9.387, 2.939, 18.549], [3.154, 0.777, 23.885], [7.646, 3.001, 16.272], [8.403, 9.868, 23.406], [4.768, 9.649, 21.267], [6.652, 7.463, 25.42], [8.436, 4.898, 21.278], [9.959, 3.444, 21.237], [10.183, 5.959, 21.764], [2.785, 2.808, 16.064], [10.153, 6.024, 23.896], [3.149, 4.65, 25.37], [8.407, 3.36, 24.993], [10.257, 8.588, 21.275], [4.905, 8.611, 24.991], [0.784, 6.133, 15.421], [1.405, 7.14, 23.604], [4.902, 1.895, 23.6], [4.904, 7.142, 23.602], [3.151, 9.901, 25.353], [7.245, 8.264, 17.017], [10.269, 1.886, 19.974], [1.335, 5.9, 19.748], [8.164, 8.435, 19.856], [6.619, 0.03, 21.626], [3.995, 10.454, 19.456], [10.152, 7.462, 25.419], [3.154, 6.024, 23.897], [4.455, 2.534, 20.536], [1.235, 4.646, 21.284], [10.183, 0.636, 21.733], [1.321, 8.874, 15.988], [6.652, 6.027, 23.894], [6.146, 9.315, 15.846], [10.157, 2.21, 25.413], [3.122, 2.017, 18.081], [8.404, 8.614, 24.991], [3.077, 0.602, 21.699], [8.408, 4.619, 23.414], [1.408, 1.894, 23.594], [1.399, 9.866, 23.406], [6.049, 2.74, 18.239], [6.656, 9.906, 25.363], [10.064, 8.24, 18.028], [4.909, 9.867, 23.407], [10.158, 4.652, 25.371], [1.451, 9.692, 21.243], [3.153, 2.207, 25.42], [3.029, 8.487, 21.717], [5.035, 8.003, 20.307], [4.899, 4.616, 23.414], [4.903, 3.36, 24.995], [9.065, 5.212, 16.726], [6.654, 4.653, 25.365], [3.234, 7.096, 20.152], [8.478, 9.359, 18.094], [10.251, 7.257, 19.702], [6.756, 5.851, 21.841], [8.402, 7.143, 23.602], [10.155, 0.775, 23.887], [6.653, 2.213, 25.416], [1.404, 8.61, 24.991], [6.653, 0.777, 23.888], [3.156, 7.46, 25.422], [10.153, 9.904, 25.362], [8.405, 1.894, 23.6], [1.759, 8.431, 19.554], [7.16, 3.873, 20.154], [1.406, 3.359, 24.992], [1.404, 4.615, 23.411], [3.594, 7.352, 17.923], [4.76, 2.212, 15.842], [10.262, 4.807, 15.509], [2.741, 9.482, 17.714], [6.13, 5.385, 17.462], [0.519, 10.288, 15.44], [0.738, 3.407, 16.042], [4.335, 6.07, 15.502], [2.939, 4.044, 14.526], [3.111, 5.619, 21.693], [9.716, 9.04, 14.387], [3.275, 4.409, 17.185], [9.683, 0.104, 16.532], [4.411, 5.77, 17.434], [8.884, 5.681, 19.415], [6.324, 1.956, 16.735], [3.155, 1.642, 19.805], [5.181, 4.552, 21.118], [1.368, 0.538, 19.578], [8.365, 8.829, 13.272], [4.324, 9.461, 16.317], [4.316, 5.439, 19.332], [1.836, 0.898, 16.084], [1.772, 2.885, 20.351], [8.868, 0.415, 19.531], [6.912, 8.28, 14.156], [6.811, 0.265, 17.304], [8.81, 7.725, 12.096], [9.478, 4.588, 13.809]]}, "notes_on_the_results": {"known_limit": "Where our DFT code holds a lanthanide's 4f shell in the core, it uses pslibrary's PAW files with an added f projector. That projector was set by agreement with VASP, so a repeat in VASP isn't wholly independent. "}, "run_times": ["melt and quench of 2 cells with the learned potential PET-MAD, 64 runs (173 atoms): 3,286 to 8,444 s each on 4 vCPUs (AMD EPYC, Intel Xeon).", "r²SCAN relaxation in our DFT code, 126 runs (173 atoms): 131 to 970 s each on 16 vCPUs (AMD EPYC, Intel Xeon).", "HSE06 single point in our DFT code, 4 runs (173 atoms): 811 to 1,374 s each on 16 vCPUs (AMD EPYC, Intel Xeon)."]}